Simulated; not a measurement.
{"formula": "PrRhSi2", "space_group": "Cmcm", "property": "plasma frequency and Fermi velocity", "method": {"name": "r²SCAN", "program": "Our DFT code and BoltzTraP2 26.3.1", "known_error": "In our tests on 28 metals, its plasma frequencies missed the measured ones by 13% in the median and were mostly too high, most of all in the magnets Fe and FeSn, at 1.7 and 2.6 times the measured."}, "notes": ["BoltzTraP2 interpolated the bands from 616 irreducible k-points. The sums over the Fermi surface are at 300 K, without spin–orbit coupling. The plasma frequency is Drude's, unscreened. All electrons are taken to have one mean free path λ, which isn't calculated. Correlations that make electrons heavier are left out.", "The remaining notes are on the crystal's structure and ground state.", "Pr is calculated as trivalent, with its 4f electrons held in the core, so their moment and levels are left out. Its PAW file is pslibrary's, regenerated with an added f projector that was set by agreement with VASP."], "structure": {"cell": {"a": 4.293, "b": 16.811, "c": 4.184}, "sites": [["Pr", "4c", 0, 0.1056, 0.25], ["Rh", "4c", 0, 0.3194, 0.25], ["Si", "4c", 0, 0.4597, 0.25], ["Si", "4c", 0, 0.7507, 0.25]], "relaxed_in": "r²SCAN", "starting_structure": "a calculated one from the Materials Project"}, "values": {"plasma_frequency_eV": 4.85, "rms_fermi_velocity_1e5_m_per_s": 6.35, "resistivity_times_mean_free_path_1e-16_ohm_m2": 13.9, "lowest_plasma_frequency_eV": 2.94, "highest_plasma_frequency_eV": 5.95, "resistivity_times_mean_free_path_along_best_axis_1e-16_ohm_m2": 9.39, "resistivity_times_mean_free_path_along_worst_axis_1e-16_ohm_m2": 33.7}, "ground_state": {"method": "r²SCAN", "program": "our DFT code", "energy_above_hull_meV_per_atom": 1, "magnetic_order_without_4f_moments": "none"}, "notes_on_the_results": {"notes": ["The plasma frequency is 5.95 eV along c, 5.15 along a and 2.94 along b, with a root mean square of 4.85. On their own k-mesh, these sums have 0.42 states per eV and atom at the Fermi level.", "The resistivity times λ is 9.39 × 10⁻¹⁶ Ω m² along c, 12.6 along a and 33.7 along b, with a harmonic mean of 13.9."]}, "run_times": {"this_property": ["Our DFT code, r²SCAN single point with band energies (8 atoms, 270 k-points, bands at 102 k-points): 16 s on 4 vCPUs (AMD EPYC).", "Our DFT code, r²SCAN single point with band energies, 4 runs (8 atoms, 270 k-points): from 9 s (bands at 320 k-points) to 11 s (bands at 616 k-points) on 16 vCPUs (AMD EPYC), summing to 40 s.", "BoltzTraP2, band interpolation and Boltzmann transport, 3 runs (8 atoms): from 5 s (5 bands, 102 irreducible k-points) to 8 s (6 bands, 616 irreducible k-points) on 4 vCPUs (AMD EPYC), summing to 19 s.", "Together these used 13 vCPU-minutes."]}}